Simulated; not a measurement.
{"formula": "Bi3O4F", "space_group": "R-3m", "property": "spin–orbit splittings at the band edges", "method": {"name": "r²SCAN with spin–orbit coupling", "program": "dft", "known_error": "In our tests on 11 semiconductors with no atom heavier than tellurium, r²SCAN's split-off energies were typically 5% under the measured ones (in Carrier and Wei, arXiv:cond-mat/0403409), while its gaps are usually too narrow, and its spin splittings have had only one test against measurement (Sakano et al., arXiv:1205.3005)."}, "notes": ["The bands, and so the gap, were made self-consistent with spin–orbit coupling, with no atom moved.", "The crystal has an inversion, which with time reversal keeps every level twofold, so no band's spins are split.", "Coordinates of k are in the reciprocal axes of the conventional cell.", "The remaining notes are on the crystal's structure and ground state.", "With spin–orbit coupling a gap in r²SCAN is usually too narrow, so it needn't be nearer the real one than the gap without."], "caution": "The crystal's structure or ground state is in some doubt; see the notes after the results.", "values": {"r²SCAN_gap_without_the_coupling_eV": 2.69, "r²SCAN_gap_with_the_coupling_eV": 2.44, "valence_top_at": "Γ", "conduction_bottom_at": "near k = (0.33, 0, 0.83)", "valence_spin_splitting_meV": 0, "valence_spin_splitting_coefficient_α_eV_Å": 0, "conduction_spin_splitting_meV": 0, "conduction_spin_splitting_coefficient_α_eV_Å": 0}, "structure": {"cell": {"a": 3.927, "c": 28.247}, "sites": [["Bi", "3a", 0, 0, 0], ["Bi", "6c", 0, 0, 0.2249], ["O", "6c", 0, 0, 0.0931], ["O", "6c", 0, 0, 0.3], ["F", "3b", 0, 0, 0.5]], "relaxed_in": "r²SCAN", "starting_structure": "a calculated one from the Alexandria database"}, "ground_state": {"method": "r²SCAN", "program": "dft", "energy_above_hull_meV_per_atom": 32, "magnetic_order": "none"}, "notes_on_the_results": {"notes": ["Without the coupling, neither edge is a threefold level that lies clear of the other bands, so no split-off energy is given.", "The remaining notes are on the crystal's structure and ground state.", "Another structure of this formula, one from the Materials Project in space group P2/c, lies 18 meV per atom below the crystal.", "Without spin–orbit coupling, a wide gap in r²SCAN of an oxide of Bi is typically within about 10% of the measured edge of absorption."]}, "run_times": {"this_property": ["r²SCAN+SOC single point with band energies (8 atoms, 100 k-points, with a search for the band edges over many further k-points): 7 s on 16 vCPUs (AMD EPYC)."]}}